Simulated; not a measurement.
{"formula": "ZnSiAsP", "space_group": "I2_12_12_1", "property": "point defect", "of": {"defect": "Li on Zn's site"}, "method": {"name": "r²SCAN supercell at one k-point, searched from several starting structures in PBEsol, corrected for its size, and set against HSE06's band edges", "program": "VASP 6.6.1, with our DFT code for the band edges and the permittivity, and pydefect 0.10.1 for the correction", "known_error": "Twenty-four acceptors' levels were 0.26 eV from measured ones on average, and mostly too deep; formation energies were 0.5 eV off for Schottky and Frenkel pairs, nearly all in halides, and a like calculation of neutral oxygen vacancies was 0.8 eV off."}, "notes": ["Charges from +1 to −1 were calculated, in a supercell of 48 atoms whose images lie 10.2 Å apart. There, at one mean-value k-point, away from Γ, VASP relaxed eight defect structures with PBEsol, and then, with r²SCAN, the best at each charge that the defect held. A relaxation stops, often at its first step in the second functional, once it is predicted to gain under 4 meV more in the first or 8 meV in the second, and that gain is counted. One that runs out of steps may have up to 50 meV left. The size correction (after Kumagai and Oba) uses a static permittivity of 11.9.", "Only the nearest neighbours are listed, so longer bonds may be left out.", "The remaining notes are on the crystal's structure and ground state.", "The gap in r²SCAN is typically 20 to 30% too narrow, by our tests."], "values": {"host_band_gap_eV": 1.81, "stable_charges": [0, -1], "transition_levels": [{"charges": "0/-1", "above_valence_band_eV": 0.04, "below_conduction_band_eV": 1.78, "kind": "shallow acceptor"}], "formation_energy_with_fermi_level_at_valence_band_top_eV": {"0": 1.19, "-1": 1.23}, "formation_energy_with_fermi_level_in_mid_gap_eV": 0.33, "growth_for_these_energies": {"favours_the_defect": "most", "chemical_potentials_from_elements_at_0_K_eV": {"Li": -1.17, "Zn": -0.75}, "in_equilibrium_with": ["the phases into which the crystal would decompose, in its place", "solid ZnSiAs₂ from the Materials Project", "solid SiAs (structure by analogy)", "solid Li₃Si₃As₇ (structure by analogy)", "solid Li₂SiAs₂ from our own calculations"]}}, "structure": {"cell": {"a": 5.471, "b": 5.509, "c": 10.694}, "sites": [["Zn", "4c", 0, 0.25, 0.1175], ["Si", "4c", 0, 0.25, 0.6213], ["As", "4a", 0.26, 0, 0.25], ["P", "4b", 0.25, 0.5197, 0]], "relaxed_in": "r²SCAN", "starting_structure": "a calculated one from the Materials Project"}, "ground_state": {"method": "r²SCAN", "program": "our DFT code", "energy_above_hull_meV_per_atom": 8, "magnetic_order": "none"}, "notes_on_the_results": {"notes": ["Aligned by the mean electrostatic potential, HSE06's valence-band top lies 0.27 eV below r²SCAN's, and its conduction-band bottom 0.13 eV above r²SCAN's, whose gap is 1.41 eV with the supercell's settings. Unless it is said below, a deep level stays put while those edges move, so its depth changes by that edge's shift.", "The level (0/−1) is shallow: no deeper state of its hole was found by a search that began in PBEsol, and a hydrogen-like model with a calculated band mass of 0.41 free-electron masses binds it by roughly 0.039 eV.", "At a charge of −1, it has 2 P at 2.39 Å and 2 As at 2.43 Å, where Zn had 2 P at 2.38 Å and 2 As at 2.44 Å.", "These energies put the crystal 8 meV per atom above its competing phases of other formulas, which is within the functional's error, so it is taken as level with them, which narrows the chemical potentials' range or fixes them.", "With the Fermi level less than 0.58 eV below the conduction-band bottom its energy is below zero, so it would form until it had pushed the Fermi level back."]}, "run_times": {"this_property": ["Our DFT code, r²SCAN single point (8 atoms, 72 k-points): 11 s on 4 vCPUs (Intel Xeon Platinum 8259CL).", "Our DFT code, HSE06 single point with band energies (8 atoms, 5×5×5 k-mesh, bands at 3 k-points): 69 s on 16 vCPUs (AMD EPYC).", "Our DFT code, r²SCAN single point with band energies (8 atoms, 128 k-points, bands at 4 k-points): 10 s on 4 vCPUs (AMD EPYC).", "Our DFT code, r²SCAN DFPT Γ-point phonons, permittivity and Born charges with their ground state (8 atoms, 128 k-points, 432-point k-mesh for the density and further k-points of its own for the field's response): 43 s on 16 vCPUs (AMD EPYC).", "pydefect, finite-size charge corrections, 7 runs: 2 s each on 4 vCPUs (AMD EPYC), summing to 14 s.", "Its runs, timed or not, include those on the perfect crystal, and any on an element, but not those behind its hull of competing phases."]}}